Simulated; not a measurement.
{"series": "Capture at the (+2/+1) level of O_N in wurtzite GaN, alone and with a neighbouring defect", "what_changes": "the neighbour", "about": "These values are gathered from the members' own records, and the series may have further members that aren't given here. A pair of members is compared in the methods that have both. The methods disagree on it if two put it in opposite orders, each by more than any stated margin, and it's otherwise too close to tell if one is within that margin. Signs are counted likewise. A percentage is null where the mean size is within the margin. Agreement between methods doesn't show that they're right.", "quantities": [{"quantity": "the level above the valence band, in eV", "methods_and_checks": ["DFT, in supercells of 120 to 224 sites, with the screened hybrid HSE06, r²SCAN with 1/ε∞ of exact exchange (DD-r²SCAN), the middle-range hybrid HISS and plain r²SCAN. Each has its own band edges and its own curves, along the line between the two charges' minima. A small v is a vacancy. HSE06's levels passed their lab check, missing 55 measured ones, mostly in Si, Ge and GaN, by 0.13 eV on average (10% of the gap), while HISS's and r²SCAN's failed it. HSE06's differences within a host missed by 0.14 eV, nearly their own mean size, its only three in oxides were about 0.4 eV too shallow, and no gate oxide or silicon nitride was checked."], "members": [{"member": "O_N–v_N", "note": "Its own record has further notes.", "HSE06": 2.45, "DD-r²SCAN": 2.64, "HISS": 2.95, "r²SCAN": 1.8}, {"member": "O_N–H_i", "note": "+1 is never the stable charge. Its own record has further notes.", "HSE06": 2.9, "DD-r²SCAN": 3.09, "HISS": 3.38, "r²SCAN": 2.24}, {"member": "F_N–O_N", "note": "+2 is never the stable charge. Its own record has further notes.", "HSE06": 1.92, "DD-r²SCAN": 2.2, "HISS": 2.41, "r²SCAN": 1.35}, {"member": "O_N–F_i", "note": "+1 is never the stable charge. Its own record has further notes. It's outside the gap in r²SCAN.", "DD-r²SCAN": 0.2, "HISS": 0.49}, {"member": "Mn_Ga–O_N", "note": "Its own record has further notes.", "HSE06": 0.27}, {"member": "Ge_Ga–O_N", "note": "+1 is never the stable charge. Its own record has further notes.", "HSE06": 2.87, "DD-r²SCAN": 3.02, "HISS": 3.3, "r²SCAN": 2.21}, {"member": "As_N–O_N", "note": "Its own record has further notes. It's outside the gap in r²SCAN.", "HSE06": 0.08, "DD-r²SCAN": 0.27, "r²SCAN": -0.25}, {"member": "O_N–Sn_Ga", "note": "+1 is never the stable charge. Its own record has further notes.", "HSE06": 2.54, "DD-r²SCAN": 2.77, "HISS": 3.05, "r²SCAN": 1.94}]}, {"quantity": "the mean of the two charges' relaxation energies, in eV", "methods_and_checks": ["DFT, in supercells of 120 to 224 sites, with the screened hybrid HSE06, r²SCAN with 1/ε∞ of exact exchange (DD-r²SCAN), the middle-range hybrid HISS and plain r²SCAN. Each has its own band edges and its own curves, along the line between the two charges' minima. A small v is a vacancy. These missed their lab check: 20 in HSE06, mostly in GaN, were too large by 0.17 eV on average (53% of their mean), as an offset and not a factor, though changes within a host were good to 28%."], "members": [{"member": "O_N–v_N", "note": "Its own record has further notes.", "HSE06": 0.74, "HISS": 0.82, "r²SCAN": 0.69}, {"member": "O_N–H_i", "note": "+1 is never the stable charge. Its own record has further notes. HSE06's, DD-r²SCAN's, HISS's and r²SCAN's rest on an extended curve.", "DD-r²SCAN": 1.11, "HISS": 1.27}, {"member": "F_N–O_N", "note": "+2 is never the stable charge. Its own record has further notes.", "DD-r²SCAN": 1.02, "HISS": 1.09}, {"member": "O_N–F_i", "note": "+1 is never the stable charge. Its own record has further notes. HSE06's, DD-r²SCAN's, HISS's and r²SCAN's rest on an extended curve. In r²SCAN the relaxation energy of O_N–F_i(+2) is from a calculated point that the curves leave out, where the carrier has partly spread.", "HSE06": 2.63, "DD-r²SCAN": 2.57, "HISS": 3.04}, {"member": "Mn_Ga–O_N", "note": "Its own record has further notes.", "HSE06": 0.69, "DD-r²SCAN": 0.66, "HISS": 0.69, "r²SCAN": 0.62}, {"member": "Ge_Ga–O_N", "note": "+1 is never the stable charge. Its own record has further notes. HSE06's, DD-r²SCAN's, HISS's and r²SCAN's rest on an extended curve.", "HISS": 1.63}, {"member": "As_N–O_N", "note": "Its own record has further notes. r²SCAN's rests on an extended curve.", "DD-r²SCAN": 0.46, "HISS": 0.54, "r²SCAN": 0.31}, {"member": "O_N–Sn_Ga", "note": "+1 is never the stable charge. Its own record has further notes. HSE06's, DD-r²SCAN's, HISS's and r²SCAN's rest on an extended curve.", "HSE06": 0.93, "DD-r²SCAN": 0.95, "HISS": 1.1, "r²SCAN": 0.81}]}, {"quantity": "the classical barrier to capturing an electron, in eV, where the level is in the gap and the curves give one under 2.5", "methods_and_checks": ["DFT, in supercells of 120 to 224 sites, with the screened hybrid HSE06, r²SCAN with 1/ε∞ of exact exchange (DD-r²SCAN), the middle-range hybrid HISS and plain r²SCAN. Each has its own band edges and its own curves, along the line between the two charges' minima. A small v is a vacancy. These missed their lab check: half of 16 in HSE06 were 0.12 to 2.3 eV where the measured activation energy is under 0.09, so a high one doesn't show that the real capture is slow."], "members": [{"member": "O_N–v_N", "note": "Its own record has further notes. HSE06's, DD-r²SCAN's and HISS's rest on an extended curve.", "HSE06": 0.0, "DD-r²SCAN": 0.04, "HISS": 0.04, "r²SCAN": 0.0}, {"member": "O_N–H_i", "note": "+1 is never the stable charge. Its own record has further notes. HSE06's, DD-r²SCAN's, HISS's and r²SCAN's rest on an extended curve.", "DD-r²SCAN": 0.05, "HISS": 0.07}, {"member": "F_N–O_N", "note": "+2 is never the stable charge. Its own record has further notes. HSE06's and r²SCAN's rest on an extended curve.", "HSE06": 0.07, "r²SCAN": 0.02}, {"member": "O_N–F_i", "note": "+1 is never the stable charge. Its own record has further notes. HSE06's, DD-r²SCAN's and HISS's rest on an extended curve.", "HSE06": 0.04, "DD-r²SCAN": 0.0, "HISS": 0.02}, {"member": "Mn_Ga–O_N", "note": "Its own record has further notes. HSE06's, DD-r²SCAN's and r²SCAN's rest on an extended curve."}, {"member": "Ge_Ga–O_N", "note": "+1 is never the stable charge. Its own record has further notes. HSE06's, DD-r²SCAN's, HISS's and r²SCAN's rest on an extended curve.", "DD-r²SCAN": 0.08}, {"member": "As_N–O_N", "note": "Its own record has further notes. HSE06's is over 2.5."}, {"member": "O_N–Sn_Ga", "note": "+1 is never the stable charge. Its own record has further notes. HSE06's, DD-r²SCAN's, HISS's and r²SCAN's rest on an extended curve.", "HSE06": 0.01, "DD-r²SCAN": 0.01, "HISS": 0.0, "r²SCAN": 0.02}]}, {"quantity": "the classical barrier to capturing a hole, in eV, where the level is in the gap and the curves give one under 2.5", "methods_and_checks": ["DFT, in supercells of 120 to 224 sites, with the screened hybrid HSE06, r²SCAN with 1/ε∞ of exact exchange (DD-r²SCAN), the middle-range hybrid HISS and plain r²SCAN. Each has its own band edges and its own curves, along the line between the two charges' minima. A small v is a vacancy. These missed their lab check: half of 16 in HSE06 were 0.12 to 2.3 eV where the measured activation energy is under 0.09, so a high one doesn't show that the real capture is slow."], "members": [{"member": "O_N–v_N", "note": "Its own record has further notes."}, {"member": "O_N–H_i", "note": "+1 is never the stable charge. Its own record has further notes."}, {"member": "F_N–O_N", "note": "+2 is never the stable charge. Its own record has further notes. r²SCAN's rests on an extended curve.", "r²SCAN": 0.01}, {"member": "O_N–F_i", "note": "+1 is never the stable charge. Its own record has further notes."}, {"member": "Mn_Ga–O_N", "note": "Its own record has further notes.", "HSE06": 0.06, "DD-r²SCAN": 0.01, "HISS": 0.05, "r²SCAN": 0.08}, {"member": "Ge_Ga–O_N", "note": "+1 is never the stable charge. Its own record has further notes."}, {"member": "As_N–O_N", "note": "Its own record has further notes.", "HSE06": 0.07, "DD-r²SCAN": 0.01, "HISS": 0.03}, {"member": "O_N–Sn_Ga", "note": "+1 is never the stable charge. Its own record has further notes."}]}]}